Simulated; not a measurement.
{"formula": "Ba2MgWO6", "space_group": "Fm-3m", "property": "spin–orbit splittings at the band edges", "method": {"name": "r²SCAN with spin–orbit coupling", "program": "dft", "known_error": "In our tests on 11 semiconductors with no atom heavier than tellurium, r²SCAN's split-off energies were typically 5% under the measured ones (in Carrier and Wei, arXiv:cond-mat/0403409), while its gaps are usually too narrow, and its spin splittings have had only one test against measurement (Sakano et al., arXiv:1205.3005)."}, "notes": ["The bands, and so the gap, were made self-consistent with spin–orbit coupling, with no atom moved.", "The crystal has an inversion, which with time reversal keeps every level twofold, so no band's spins are split.", "The remaining notes are on the crystal's structure and ground state.", "In a wide-gap oxide of Ti, V, Nb, Ta, Mo or W, the gap in r²SCAN is typically 0 to 15% below the measured edge of absorption, by our tests."], "caution": "Some of these results are doubtful; see the notes after them.", "structure": {"cell": {"a": 8.113}, "sites": [["Ba", "8c", 0.25, 0.25, 0.25], ["Mg", "4a", 0, 0, 0], ["W", "4b", 0.5, 0.5, 0.5], ["O", "24e", 0.262, 0, 0]], "relaxed_in": "r²SCAN", "starting_structure": "a measured one from the Crystallography Open Database"}, "values": {"r²SCAN_gap_without_the_coupling_eV": 3.33, "r²SCAN_gap_with_the_coupling_eV": 3.3, "valence_top_at": "Γ", "conduction_bottom_at": "X", "valence_spin_splitting_meV": 0, "valence_spin_splitting_coefficient_α_eV_Å": 0, "conduction_spin_splitting_meV": 0, "conduction_spin_splitting_coefficient_α_eV_Å": 0}, "ground_state": {"method": "r²SCAN", "program": "dft", "energy_above_hull_meV_per_atom": 0, "magnetic_order": "none"}, "notes_on_the_results": {"notes": ["Without the coupling, the valence edge at Γ is a threefold level. With it, the second pair of levels there lies under 1 meV lower than the first, and the third 18 meV lower. The closest fit to one threefold level has a split-off energy of 18 meV. That doesn't count as a value, since without the coupling another level lies 304 meV lower, and the coupling here may be strong enough to mingle the two.", "Without the coupling, the conduction edge isn't a threefold level that lies clear of the other bands, so it gets no split-off energy."]}, "run_times": {"this_property": ["r²SCAN+SOC single point with band energies (10 atoms, 4×4×4 k-mesh, with a search for the band edges): 14 s on 16 vCPUs (AMD EPYC)."]}}